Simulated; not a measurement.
{"formula": "As2Te3", "space_group": "C2/m", "property": "a dopant's or impurity's charge states, levels and formation energy", "of": {"defect": "interstitial Ar"}, "series": ["Guests between the atoms in As2Te3 (C2/m)", "Ar between the atoms in different crystals"], "results": {"r²SCAN+rVV10": {"method": {"name": "r²SCAN+rVV10 supercell at one k-point, searched from several starting structures in PBEsol, corrected for its size, and set against HSE06's band edges", "program": "VASP 6.6.1 for the supercells and the alignment of the band edges, and our DFT code for the host's permittivities, gap in HSE06 and competing phases, with our own scripts for the search, the relaxations and the size correction", "known_error": "As it's run here, against 10 measured levels of interstitials (all in Si or Ge), this method was 0.08 eV off on average, or 7% of the gap (18% at worst), where guessing mid-gap is 27% off. Any that it didn't find in the gap (2) count as at its edge. That passed our mark. For impurities of all sorts it missed our pass mark in Ge, since it lacked over a fifth of the levels and it often mistook the change from one guest to another: 29 levels were 24% of the gap off on average, and mostly too high. The tests of the method as it's run here weren't blind: the calculation, and our rules for which values count, were refined after results on those cases had been seen, though nothing was fitted to them. Formation energies were checked only for 8 interstitial 3d metals in Si, and were 0.43 eV (16%) from measured ones on average, and mostly too low.", "formation_energies": "They are VASP's, and aren't shifted to our DFT code's, since no repeat in that code gave one. Only one of the host's elements is set by our DFT code's formation energy of the host. VASP's PAW files here are lighter, and on 247 binary compounds such files' formation energies differed from our DFT code's by 2% on average, but by up to 0.6 eV an ion in oxides."}, "values": {"stable_charges": null, "transition_levels": null, "formation_energy_with_fermi_level_at_valence_band_top_eV": null, "formation_energy_with_fermi_level_in_mid_gap_eV": null}}, "HSE06": {"method": {"name": "HSE06 supercell at one k-point, with the atoms relaxed from where r²SCAN+rVV10 left them after a search in PBEsol, and corrected for its size", "program": "Our DFT code, after the semilocal runs in VASP 6.6.1, with our own scripts for the search, the relaxations and the size correction", "known_error": "As it's run here, against 9 measured levels of interstitials (all in Si or Ge), this method was 0.13 eV off on average, or 12% of the gap (28% at worst), where guessing mid-gap is 26% off. Any that it didn't find in the gap (2) count as at its edge. That missed our pass mark, since it lacked over a fifth of the levels. It gave no value for 1 more. For impurities of all sorts it missed our pass mark in Ge, since it lacked over a fifth of the levels and it often mistook the change from one guest to another: 30 levels were 24% of the gap off on average, and mostly too high. The tests of the method as it's run here weren't blind: the calculation, and our rules for which values count, were refined after results on those cases had been seen, though nothing was fitted to them."}, "values": {"stable_charges": null, "transition_levels": null}}, "DD-RSH-CAM": {"method": {"name": "DD-RSH-CAM supercell at one k-point, with the atoms relaxed from where r²SCAN+rVV10 left them after a search in PBEsol, and corrected for its size", "program": "Our DFT code, after the semilocal runs in VASP 6.6.1, with our own scripts for the search, the relaxations and the size correction", "known_error": "As it's run here, against 9 measured levels of interstitials (all in Si or Ge), this method was 0.23 eV off on average, or 20% of the gap (54% at worst), and mostly too high, where guessing mid-gap is 26% off. Any that it didn't find in the gap (2) count as at its edge. That missed our pass mark, since it lacked over a fifth of the levels. It gave no value for 1 more. For impurities of all sorts it missed our pass mark in Ge, since it lacked over a fifth of the levels and it often mistook the change from one guest to another: 30 levels were 23% of the gap off on average, and mostly too high. The tests of the method as it's run here weren't blind: the calculation, and our rules for which values count, were refined after results on those cases had been seen, though nothing was fitted to them."}, "values": {"stable_charges": null, "transition_levels": null}}}, "explaining_quantities": {"about": "These are for the first supercell, and the charges that came out stable, except those whose energy is only an estimate. Each functional relaxes from the last one's structure, and stops once it's predicted to gain under 8 meV more (16 in r²SCAN, after its first step), so distances may be a few hundredths of an Å off its own minimum, or still the last one's. One k-point can split bonds that should be equal, by as much as 6% for a soft centre in a narrow gap, and so a splitting of that size doesn't show a real distortion. A guest's move off its site may be false too. Orbitals are Kohn–Sham ones at the supercell's one k-point, which misses the band edges, and count from that functional's own valence-band top with no correction for the cell's charge, so they aren't transition levels. The nearest atoms needn't all be bonded.", "host_band_edges_on_r²SCAN+rVV10's_structure_with_the_mean_potentials_aligned": {"r²SCAN+rVV10": {"valence_band_top_eV": 0.0, "conduction_band_bottom_eV": 0.52}, "HSE06": {"valence_band_top_eV": -0.15, "conduction_band_bottom_eV": 0.61}}, "r²SCAN+rVV10": {"moments_and_shares": "within VASP's atomic spheres", "by_charge": {"+2": {"is_settled": false, "nearest_atoms_Å": {"Te": [3.17, 3.32, 3.38], "As": [3.27, 3.47, 3.5, 3.7]}, "largest_move_of_a_host_atom_Å": 1.83, "the_cell's_moment_μB": 0, "highest_filled_orbital": {"eV": 0.03, "percent_on_the_guest": 0}, "lowest_empty_orbital": {"eV": 0.62, "percent_on_the_guest": 1}}, "0": {"is_settled": false, "nearest_atoms_Å": {"Te": [3.1, 3.1, 3.15, 3.15], "As": [3.4, 3.4]}, "largest_move_of_a_host_atom_Å": 0.44, "the_cell's_moment_μB": 0, "highest_filled_orbital": {"eV": -0.14, "percent_on_the_guest": 0}, "lowest_empty_orbital": {"eV": 0.65, "percent_on_the_guest": 0}}}}, "HSE06": {"moments_and_shares": "Hirshfeld's and Voronoi's, in our DFT code", "by_charge": {"+2": {"is_settled": false, "nearest_atoms_Å": {"Te": [3.16, 3.32, 3.39], "As": [3.28, 3.48, 3.51, 3.72]}, "largest_move_of_a_host_atom_Å": 1.82, "the_cell's_moment_μB": 0, "highest_filled_orbital": {"eV": -0.01, "percent_on_the_guest": 0}, "lowest_empty_orbital": {"eV": 0.95, "percent_on_the_guest": 1}}, "0": {"is_settled": false, "nearest_atoms_Å": {"Te": [3.1, 3.1, 3.1, 3.19, 3.19], "As": [3.41, 3.42]}, "largest_move_of_a_host_atom_Å": 0.49, "the_cell's_moment_μB": 0, "highest_filled_orbital": {"eV": -0.17, "percent_on_the_guest": 0}, "lowest_empty_orbital": {"eV": 0.94, "percent_on_the_guest": 0}}}}, "DD-RSH-CAM": {"moments_and_shares": "Hirshfeld's and Voronoi's, in our DFT code", "by_charge": {"+2": {"is_settled": false, "nearest_atoms_Å": {"Te": [3.15, 3.31, 3.39], "As": [3.29, 3.47, 3.52, 3.72]}, "largest_move_of_a_host_atom_Å": 1.83, "the_cell's_moment_μB": 0, "highest_filled_orbital": {"eV": -0.01, "percent_on_the_guest": 0}, "lowest_empty_orbital": {"eV": 0.75, "percent_on_the_guest": 1}}, "0": {"is_settled": false, "nearest_atoms_Å": {"Te": [3.18, 3.18], "As": [3.42, 3.42]}, "largest_move_of_a_host_atom_Å": 0.5, "the_cell's_moment_μB": 0, "highest_filled_orbital": {"eV": -0.18, "percent_on_the_guest": 0}, "lowest_empty_orbital": {"eV": 0.83, "percent_on_the_guest": 0}}}}}, "structure": {"host": {"relaxed_in": "r²SCAN+rVV10", "relaxed_by": "our DFT code", "cell": {"a": 14.613, "b": 4.022, "c": 9.989, "beta": 94.73}, "sites": [["As", "4i", 0.1175, 0, 0.4386], ["As", "4i", 0.2951, 0, 0.8586], ["Te", "4i", 0.1283, 0, 0.9679], ["Te", "4i", 0.2785, 0, 0.3361], ["Te", "4i", 0.4653, 0, 0.7121]], "starting_structure": "a measured one from the Crystallography Open Database"}, "defect_in_r²SCAN+rVV10": {"supercell_vectors_Å": [[-0.856, 0.0, 9.952], [7.307, -10.054, 0.024], [7.307, 10.054, 0.024]], "the_16_nearest_atoms_from_the_guest_by_charge_Å": {"+2, not settled": [["Te", -2.43, 0.38, 1.88], ["Te", 3.16, 0.18, 0.03], ["As", -2.03, -1.99, -1.61], ["Te", 0.59, -1.95, -2.62], ["Te", 0.51, 2.2, -2.51], ["As", 0.27, -1.88, 2.91], ["As", -2.13, 2.25, -1.62], ["As", 0.3, 2.23, 2.93], ["Te", -1.08, -3.73, 0.52], ["As", -0.41, 0.11, -4.2], ["Te", -1.34, 4.09, 0.53], ["Te", -2.97, 0.12, -3.29], ["Te", 1.33, 0.19, 4.33], ["Te", 2.74, -3.64, -0.01], ["As", 4.0, -1.84, 1.61], ["As", 3.96, 2.24, 1.58]], "0, not settled": [["Te", -2.27, -2.05, 0.36], ["Te", 2.27, -2.05, -0.37], ["Te", 2.26, 2.08, -0.36], ["Te", -2.26, 2.09, 0.35], ["Te", -0.33, 0.02, -3.13], ["Te", 0.32, 0.02, 3.14], ["As", 3.07, 0.02, 1.46], ["As", -3.07, 0.02, -1.46], ["Te", -0.25, -3.83, -2.79], ["Te", 0.24, -3.83, 2.79], ["Te", 0.24, 3.88, 2.79], ["Te", -0.24, 3.88, -2.8], ["Te", -3.87, 0.02, 3.28], ["Te", 3.87, 0.02, -3.28], ["As", 1.38, -2.04, 4.45], ["As", -1.38, -2.04, -4.45]]}}}, "notes": {"on all the methods": ["Where this defect is positive, the Ar atom itself probably stays neutral, and the carriers lie mostly on the host's atoms, so those levels aren't Ar's own. It wasn't tested whether the same distortion would hold them without the Ar, and no barrier to it was calculated.", "Charges from +2 to −2 were calculated, in a supercell of 50 atoms whose images lie 10.0 Å apart. There, at one mean-value k-point, away from Γ, VASP relaxed 34 defect structures with PBEsol, and then, with r²SCAN+rVV10, the best at each charge that the defect held. A relaxation stops, often at its first step in the second functional, once it is predicted to gain under 4 meV more in the first or 8 meV in the second (16 after its first step), and that gain is counted. One that runs out of steps may have up to 50 meV left. The size correction (after Kumagai and Oba) uses a static permittivity of 21 to 140 by axis.", "At a charge of +2, +1, 0, −1 and −2 at least one starting structure didn't settle, or moved atoms too far out for this cell, and is left out.", "Only its likeliest places were calculated, so a lower one may have been missed.", "A guest that takes a host atom's site, and leaves that atom between the others, can count as this defect too, but the search often misses such forms. The values aren't compared with those of the two as separate defects, which may cost less.", "Only the nearest neighbours are listed, so longer bonds may be left out.", "Every value leaves out spin–orbit coupling, which in r²SCAN+rVV10 narrows the host's gap by 0.14 eV (26%).", "The host was relaxed with its symmetry kept. On a coarser k-mesh that both codes took, VASP's gap with the supercell's PAW files differs from our DFT code's in HSE06 by −0.042 eV (−5.5%), and in DD-RSH-CAM by −0.019 eV (−3.1%). The conduction-band bottom is set by our DFT code's gap, so depths below it from VASP's cells would change by as much against VASP's own.", "DD-RSH-CAM's share of exact exchange comes from the electronic permittivity in r²SCAN, and wasn't made self-consistent. Fitted to the screening in the random-phase approximation on r²SCAN's bands, its inverse range is 1.20 Å⁻¹.", "The search can miss a lower structure. In the quickest 59 settled defects of a random sample, twelve further random starting structures at each charge that they held lowered the least energy at some Fermi level by over 0.1 eV in 8, in r²SCAN's first supercell, and by up to 1.3 eV (26% of that gap). This record's search had no such random structures.", "These energies are the first supercell's alone, at one k-point. ", "To scale any error here, 0.1 eV is 13% of this crystal's gap in HSE06. The tests and other runs of ours that the methods' notes cite mostly used earlier builds of the programs."], "on r²SCAN+rVV10": ["The band edges are HSE06's, by our DFT code, 0.8 eV apart, with the top placed by VASP. Aligned by the mean electrostatic potential, HSE06's valence-band top lies 0.15 eV below r²SCAN+rVV10's, and its conduction-band bottom 0.09 eV above r²SCAN+rVV10's, whose gap is 0.52 eV with the supercell's settings. Unless it is said below, a deep level stays put while those edges move, so its depth changes by that edge's shift.", "The defect's levels aren't settled, since at a charge of +2, +1, 0, −1 and −2 a rearrangement reached the far half of the cell. Started from the same rearrangement, the perfect supercell gains nothing that matters in PBEsol, so the rearrangement is the defect's own, and reaches too far for this cell.", "The study goes on without counting those runs of the defect, so none of the numbers below is settled. That leaves no calculated state at a charge of +1, −1 and −2, though one there may be stable. It may lie far lower, so any formation energy below may be far too high, and any charge beyond those that were calculated is a guess. As the Fermi level rises through the gap, the defect's charge goes from +2 to 0. (+2/0) isn't settled: at a charge of +1, a state that holds its electron may be missing. Whatever that state's energy, the charges +2 and 0 cross 0.29 eV above the valence-band top and 0.47 eV below the conduction-band bottom. The charge of 0 may not be stable at all, since the state at a charge of +1 may lie lower.", "Formation energy, not settled: 2.26 eV with the Fermi level in mid-gap (1.67 eV at the valence-band top and 2.26 eV at the conduction-band bottom), under the conditions of growth that favour the defect most, with a chemical potential, counted from the element at 0 K, of 0.00 eV for Ar, in equilibrium with elemental Ar.", "These further numbers aren't settled. States at a charge of +2, +1 and 0 aren't counted, since a rearrangement reached the far half of the cell. A state at a charge of −2 isn't counted, since a rearrangement reached the far half of the cell, and some of the charge is in a band. If they are counted, then by r²SCAN+rVV10's own states, at +2, +1, 0 and −2, (+2/0) lies 0.31 eV above the valence-band top, (+2/+1) lies 0.18 eV inside the conduction band, the uncounted state at a charge of +1 misses being stable by 0.63 eV and the uncounted state at a charge of −2 misses being stable by 0.03 eV. A carrier in a wide orbital is counted from its band edge there, and moves with it from r²SCAN to HSE06. The energy of so spread an electron depends on the cell. At its one k-point, the perfect crystal's lowest empty level lies 0.09 eV above the conduction-band bottom. The energy of so spread a hole depends on the cell. At its one k-point, the perfect crystal's highest filled level lies 0.14 eV below the valence-band top. The formation energy in mid-gap is then 1.89 eV, under the conditions of growth that favour the defect most.", "The chemical potentials rest on energies at 0 K in r²SCAN+rVV10, by our DFT code, of the elements, the host and any competing phases, each relaxed within its symmetry and searched for lower magnetic states in small cells. Those phases were picked from lists of known and predicted crystals by earlier calculations and learned potentials' estimates, so one may have been missed. Unmeasured cells that seem to be only the host with a little of the guest weren't counted."], "on HSE06": ["The defect's levels aren't settled, since at a charge of +2, +1, 0, −1 and −2 a rearrangement reached the far half of the cell. Started from the same rearrangement, the perfect supercell gains nothing that matters in PBEsol, so the rearrangement is the defect's own, and reaches too far for this cell. The study goes on without counting those runs of the defect, so none of the numbers below is settled. That leaves no calculated state at a charge of +1, −1 and −2, though one there may be stable. It may lie far lower, so any formation energy below may be far too high, and any charge beyond those that were calculated is a guess.", "Our DFT code then relaxed the perfect cell and six of the defect's structures in HSE06, on the same lattice but without dispersion forces. The perfect cell's atoms moved by up to 0.03 Å, which gained 0.08 eV, and the defect's structures were given the same moves beforehand. The valence-band top and the gap of 0.73 eV are HSE06's by our DFT code for the crystal's own cell, whose atoms were relaxed likewise, but on a k-mesh and with its symmetry kept. That narrowed the gap by 0.03 eV.", "At each structure's end our DFT code searched for a lower electronic state, with the net spin free. The atoms were held in that search, so it can miss a state that is lower only once they have moved. For the states that count it found none more than 0.03 eV lower.", "As the Fermi level rises through the gap, the defect's charge goes from +2 to 0. (+2/0) isn't settled: at a charge of +1, a state that holds its electron may be missing. Whatever that state's energy, the charges +2 and 0 cross 0.28 eV above the valence-band top and 0.45 eV below the conduction-band bottom. The charge of 0 may not be stable at all, since the state at a charge of +1 may lie lower.", "Counting from the valence-band top, the study from r²SCAN+rVV10's energies, in HSE06's gap of 0.76 eV on r²SCAN's structure, has (+2/0) unsettled at 0.29 eV.", "The defect's own relaxation in HSE06 gained 0.05 eV at +2 and 0.04 eV at 0.", "These further numbers aren't settled. States at a charge of +2, +1, 0 and −2 aren't counted, since a rearrangement reached the far half of the cell before the hybrid's own relaxation. If they are counted, then by HSE06's own states, at +2, +1, 0 and −2, (+2/0) lies 0.26 eV above the valence-band top, (0/−2) lies 0.03 eV below the conduction-band bottom, (+2/+1) lies 0.06 eV inside the conduction band and the uncounted state at a charge of +1 misses being stable by 0.52 eV."], "on DD-RSH-CAM": ["The defect's levels aren't settled, since at a charge of +2, +1, 0, −1 and −2 a rearrangement reached the far half of the cell. Started from the same rearrangement, the perfect supercell gains nothing that matters in PBEsol, so the rearrangement is the defect's own, and reaches too far for this cell. The study goes on without counting those runs of the defect, so none of the numbers below is settled. That leaves no calculated state at a charge of +1, −1 and −2, though one there may be stable. It may lie far lower, so any formation energy below may be far too high, and any charge beyond those that were calculated is a guess.", "Our DFT code then relaxed the perfect cell and six of the defect's structures in DD-RSH-CAM, on the same lattice but without dispersion forces. The perfect cell's atoms moved by up to 0.02 Å, which gained 0.01 eV, and the defect's structures were given the same moves beforehand. The valence-band top and the gap of 0.60 eV are DD-RSH-CAM's by our DFT code for the crystal's own cell, whose atoms were relaxed likewise, but on a k-mesh and with its symmetry kept. That hardly changed the gap. DD-RSH-CAM's share of exact exchange falls from 100% at short range to 3% at long range, which is the inverse of the crystal's electronic permittivity, and is half way between at 0.4 Å.", "At each structure's end our DFT code searched for a lower electronic state, with the net spin free. The atoms were held in that search, so it can miss a state that is lower only once they have moved. For the states that count it found none more than 0.03 eV lower.", "As the Fermi level rises through the gap, the defect's charge goes from +2 to 0. (+2/0) isn't settled: at a charge of +1, a state that holds its electron may be missing. Whatever that state's energy, the charges +2 and 0 cross 0.19 eV above the valence-band top and 0.42 eV below the conduction-band bottom. The charge of 0 may not be stable at all, since the state at a charge of +1 may lie lower.", "Counting from the valence-band top, the study from r²SCAN+rVV10's energies, in HSE06's gap of 0.8 eV, has (+2/0) unsettled at 0.29 eV.", "The defect's own relaxation in DD-RSH-CAM gained 0.03 eV at +2 and 0.06 eV at 0.", "These further numbers aren't settled. States at a charge of +2, +1, 0 and −2 aren't counted, since a rearrangement reached the far half of the cell before the hybrid's own relaxation. If they are counted, then by DD-RSH-CAM's own states, at +2, +1, 0 and −2, (+2/0) lies 0.19 eV above the valence-band top, (0/−2) lies 0.02 eV below the conduction-band bottom, (+2/+1) lies 0.10 eV inside the conduction band and the uncounted state at a charge of +1 misses being stable by 0.51 eV. The energy of so spread a hole depends on the cell. At its one k-point, the perfect crystal's highest filled level lies 0.16 eV below the valence-band top, and the hole gains up to 0.06 eV by exchange with itself."]}, "run_times": ["HSE06 single point, with a search for lower states, in our DFT code (50 atoms): 313 s on 8 vCPUs (AMD EPYC).", "HSE06 relaxation, with a search for lower states, in our DFT code, 7 runs (50 to 51 atoms): 403 to 1,133 s each on 8 vCPUs (AMD EPYC, Intel Xeon).", "HSE06 band edges of the host in our DFT code, 2 runs (10 atoms): 56 to 106 s each on 16 vCPUs (Intel Xeon).", "HSE06 relaxation of the host's own cell in our DFT code (10 atoms): 131 s on 8 vCPUs (Intel Xeon).", "DD-RSH-CAM single point, with a search for lower states, in our DFT code (50 atoms): 713 s on 8 vCPUs (Intel Xeon).", "DD-RSH-CAM relaxation, with a search for lower states, in our DFT code, 8 runs (50 to 51 atoms): 411 to 1,462 s each on 8 vCPUs (AMD EPYC, Intel Xeon).", "DD-RSH-CAM band edges of the host in our DFT code, 2 runs (10 atoms): 115 to 121 s each on 16 vCPUs (Intel Xeon).", "DD-RSH-CAM relaxation of the host's own cell in our DFT code (10 atoms): 118 s on 8 vCPUs (Intel Xeon)."]}